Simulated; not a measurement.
{"conductor": "Cu (fcc)", "boundary": "Σ5 (110)/(7-10)[001] asymmetric tilt boundary", "disorientation_deg": 36.9, "series": ["The resistance of grain boundaries in Cu (fcc): the misorientation of the (310) twin, on other planes through [001]", "The resistance of the Σ5 (110)/(7-10)[001] asymmetric tilt boundary in cubic conductors"], "method": "Landauer transmission at zero bias between two semi-infinite perfect crystals, from plane-wave PAW DFT in our DFT code, in r²SCAN, PBEsol and LAK (the meta-GGA of Lebeda, Aschebrock and Kümmel), all on one structure. The junction's potential comes from a slab of 393 atoms, with about 15 Å or more of each crystal, k-points that span 38 Å or more, a Gaussian smearing of 0.1 eV and no search for lower electronic states. Each crystal's potential comes from a bulk run of its own. The plane waves fade out smoothly around 450 eV in r²SCAN, 360 eV in PBEsol and 570 eV in LAK. The conductance per area, G, is averaged over the electrons' energies at 300 K, with the atoms at rest, and is summed over 261 inequivalent k-points in r²SCAN, which the program refined. With G₁ and G₂ the perfect crystals' ballistic conductances, the specific resistance is 1/G − (1/G₁ + 1/G₂)/2, a formula that takes the arriving electrons' directions to be randomised. 1 fΩ m² is 10⁻¹⁵ Ω m². In r²SCAN, PBEsol and LAK we left out the program's second self-consistent run, at 300 K and on refined k-points.", "structure_found_by": "The clean boundary is flat, ordered and at 0 K. 4,359 trials on interatomic potentials, ranked by the learned potential PET-MAD, proposed its forms. r²SCAN relaxed the best in a periodic bicrystal, whose boundaries are about 14 Å apart, and this is the lowest that ended soundly, or the simplest that ties with it. It was then set between two perfect crystals at r²SCAN's lattice, which were held at the offset of that bicrystal's grains, and r²SCAN relaxed the 20 Å between them again, in a slab with about 7 Å or more of each.", "tests": "On 15 ordered grain boundaries in 11 conductors, 25 Å of each crystal in the slab changed the resistance by at most 0.5%. Relaxing a region about 10 Å thicker around each of those boundaries changed its resistance by at most 2%. As a second code, SIESTA with TBtrans repeated 200 of our smaller ordered boundaries in PBEsol, on the same structures and by the same formula. Of those, 95 had a guest, and 183 were drawn at random. It gave no result on 2 more. Our DFT code's whole resistance differed from SIESTA's by a median 1.3%, and by at most 20%.", "lab_check": "This method missed its lab check. As a share of what measured polycrystals show for each boundary crossed, which is itself uncertain by up to twofold, the median resistance of clean coincidence boundaries was about 90% in Al, 20% in Cu and 20% in Ni. Against less certain measurements it was about 50% in Au and 80% in Mo. Aluminium's coherent twin resisted 9 times as much as in its one measurement, in each of two programs. Earlier studies by this method missed too, as real boundaries in bulk metals resisted more than the calculated ones.", "results": {"r²SCAN": {"specific_resistance_fOhm_m2": 0.21, "conductance_per_fOhm_m2": 0.9241, "perfect_crystal's_ballistic_conductance_per_fOhm_m2": {"lower grain": 1.17, "upper grain": 1.12}, "percent_of_channels_reflected": {"lower grain": 21.2, "upper grain": 17.6}, "percent_that_must_reflect_for_want_of_a_channel_at_the_same_wavevector_of_this_cell": {"lower grain": 5.0, "upper grain": 0.0}, "program's_estimate_of_the_k_sum's_error_in_the_conductance_percent": 0.5}, "PBEsol": {"specific_resistance_fOhm_m2": 0.209, "conductance_per_fOhm_m2": 0.9265, "perfect_crystal's_ballistic_conductance_per_fOhm_m2": {"lower grain": 1.17, "upper grain": 1.12}, "percent_of_channels_reflected": {"lower grain": 21.1, "upper grain": 17.6}, "percent_that_must_reflect_for_want_of_a_channel_at_the_same_wavevector_of_this_cell": {"lower grain": 5.0, "upper grain": 0.0}, "program's_estimate_of_the_k_sum's_error_in_the_conductance_percent": 0.5}, "LAK": {"specific_resistance_fOhm_m2": 0.215, "conductance_per_fOhm_m2": 0.918, "perfect_crystal's_ballistic_conductance_per_fOhm_m2": {"lower grain": 1.17, "upper grain": 1.12}, "percent_of_channels_reflected": {"lower grain": 21.6, "upper grain": 17.9}, "percent_that_must_reflect_for_want_of_a_channel_at_the_same_wavevector_of_this_cell": {"lower grain": 5.0, "upper grain": 0.0}, "program's_estimate_of_the_k_sum's_error_in_the_conductance_percent": 0.4}}, "range_across_methods_as_percent_of_their_mean": 3.0, "resistivity_that_one_such_boundary_across_a_line_every_10_nm_would_add_uOhm_cm": {"r²SCAN": 2.1, "PBEsol": 2.09, "LAK": 2.15}, "the_boundary": {"about": "In r²SCAN, for the clean boundary in the periodic bicrystal. A bond joins atoms within 3.05 Å. An atom is disturbed if its neighbours lie, as a root mean square, over a tenth of the shortest bond from their places in either grain.", "lattice_constants_A": [3.576, 3.576, 3.576], "energy_J_m2": 1.044, "excess_volume_A3_per_A2": 0.3, "repeat's_area_A2": 90.4, "the_boundary's_plane_is": "no mirror or glide plane", "disturbed_atoms_per_nm2": 37.6, "net_bonds_missing_per_nm2": 25.4, "shortest_distances_A": {"bicrystal": {"Cu–Cu": 2.31}, "bulk": {"Cu–Cu": 2.53}}}, "its_electrons": {"method": "r²SCAN", "percent_reflected_at_0.15_eV_below_the_Fermi_level_at_it_and_0.15_eV_above": [18, 19, 21], "least_and_most_Bader_charge_e": {"between_the_crystals": {"Cu": [-0.12, 0.11]}, "in_the_lower_crystal": {"Cu": 0.0}}}, "structure": {"repeat_in_the_plane_A": [[7.1513, 0.0, 0.0], [0.0, 12.6418, 0.0]], "lower_crystal": {"fills_the_heights_below_A": 3.652, "vectors_A": [[0.0, -2.5284, 0.0], [3.5757, 0.0, 0.0], [-1.7878, 1.2642, 1.2642]], "atoms_A": [["Cu", 3.576, 0.0, 6.813]]}, "atoms_between_A": [["Cu", 0.001, 10.113, 4.274], ["Cu", 3.574, 10.113, 4.274], ["Cu", 0.001, 7.579, 4.281], ["Cu", 3.575, 7.579, 4.281], ["Cu", 0.0, 5.053, 4.292], ["Cu", 3.576, 5.053, 4.292], ["Cu", 0.0, 2.529, 4.293], ["Cu", 3.575, 2.529, 4.293], ["Cu", 0.0, 0.002, 4.285], ["Cu", 3.576, 0.002, 4.285], ["Cu", 5.363, 11.376, 5.538], ["Cu", 1.788, 11.379, 5.538], ["Cu", 5.363, 8.844, 5.526], ["Cu", 1.788, 8.844, 5.536], ["Cu", 5.363, 6.313, 5.55], ["Cu", 1.788, 6.311, 5.549], ["Cu", 5.363, 3.789, 5.563], ["Cu", 1.788, 3.789, 5.562], ["Cu", 5.363, 1.264, 5.55], ["Cu", 1.788, 1.265, 5.549], ["Cu", 0.003, 10.11, 6.789], ["Cu", 3.573, 10.11, 6.789], ["Cu", 0.003, 7.574, 6.802], ["Cu", 3.572, 7.574, 6.802], ["Cu", 3.576, 0.0, 6.815], ["Cu", -0.001, 0.0, 6.815], ["Cu", -0.002, 5.046, 6.835], ["Cu", 3.578, 5.046, 6.835], ["Cu", -0.001, 2.527, 6.834], ["Cu", 3.577, 2.527, 6.834], ["Cu", 5.363, 8.837, 8.028], ["Cu", 1.788, 8.837, 8.061], ["Cu", 1.788, 11.382, 8.061], ["Cu", 5.363, 11.376, 8.061], ["Cu", 1.788, 6.299, 8.078], ["Cu", 5.363, 6.309, 8.083], ["Cu", 1.788, 1.266, 8.077], ["Cu", 5.363, 1.263, 8.079], ["Cu", 5.363, 3.785, 8.116], ["Cu", 1.788, 3.78, 8.111], ["Cu", 0.012, 10.108, 9.284], ["Cu", 3.564, 10.108, 9.284], ["Cu", 3.559, 7.561, 9.314], ["Cu", 0.017, 7.561, 9.314], ["Cu", 0.003, -0.002, 9.345], ["Cu", 3.573, -0.002, 9.345], ["Cu", 3.573, 5.037, 9.374], ["Cu", 0.003, 5.037, 9.374], ["Cu", 3.579, 2.531, 9.383], ["Cu", -0.004, 2.531, 9.383], ["Cu", 5.363, 8.824, 10.486], ["Cu", 5.363, 11.401, 10.579], ["Cu", 1.788, 1.257, 10.576], ["Cu", 1.788, 11.381, 10.603], ["Cu", 1.788, 8.834, 10.63], ["Cu", 5.363, 1.261, 10.581], ["Cu", 5.363, 6.282, 10.615], ["Cu", 1.788, 6.295, 10.636], ["Cu", 1.788, 3.77, 10.684], ["Cu", 5.363, 3.778, 10.7], ["Cu", 3.609, 10.121, 11.733], ["Cu", 7.118, 10.121, 11.733], ["Cu", 3.582, 7.53, 11.8], ["Cu", -0.006, 7.53, 11.8], ["Cu", 0.022, 5.04, 11.896], ["Cu", 3.554, 5.04, 11.896], ["Cu", 3.572, 12.59, 11.931], ["Cu", 0.004, 12.59, 11.931], ["Cu", -0.005, 2.552, 11.956], ["Cu", 3.58, 2.552, 11.956], ["Cu", 5.363, 8.789, 12.92], ["Cu", 1.788, 1.228, 12.969], ["Cu", 5.363, 1.242, 12.979], ["Cu", 1.788, 11.11, 13.154], ["Cu", 5.363, 11.227, 13.169], ["Cu", 5.363, 6.377, 13.216], ["Cu", 1.788, 6.702, 13.337], ["Cu", 1.788, 3.69, 13.408], ["Cu", 5.363, 3.724, 13.48], ["Cu", 0.51, 8.917, 13.693], ["Cu", 3.066, 8.917, 13.693], ["Cu", 0.062, 5.226, 14.237], ["Cu", 3.514, 5.226, 14.237], ["Cu", 3.57, 1.976, 14.498], ["Cu", 0.006, 1.976, 14.498], ["Cu", 1.788, 0.098, 14.982], ["Cu", 5.363, 0.13, 15.006], ["Cu", 0.001, 11.006, 15.014], ["Cu", 3.574, 11.006, 15.014], ["Cu", 5.363, 9.232, 15.263], ["Cu", 3.579, 7.388, 15.497], ["Cu", -0.003, 7.388, 15.497], ["Cu", 1.788, 9.274, 15.593], ["Cu", 5.363, 5.603, 15.774], ["Cu", 1.788, 5.636, 15.85], ["Cu", 0.006, 3.85, 16.14], ["Cu", 3.57, 3.85, 16.14], ["Cu", 5.363, 2.188, 16.301], ["Cu", 1.788, 2.168, 16.302], ["Cu", 3.574, 0.4, 16.622], ["Cu", 0.002, 0.4, 16.622], ["Cu", 5.363, 11.216, 16.861], ["Cu", 1.788, 11.265, 16.915], ["Cu", 7.092, 9.444, 17.11], ["Cu", 3.635, 9.444, 17.11], ["Cu", 5.363, 7.663, 17.291], ["Cu", 1.788, 7.648, 17.363], ["Cu", 7.136, 5.911, 17.581], ["Cu", 3.591, 5.911, 17.581], ["Cu", 5.363, 4.154, 17.873], ["Cu", 1.788, 4.151, 17.879], ["Cu", 3.577, 2.388, 18.129], ["Cu", -0.002, 2.388, 18.129], ["Cu", 5.363, 0.624, 18.365], ["Cu", 1.788, 0.636, 18.38], ["Cu", 3.586, 11.483, 18.625], ["Cu", 7.141, 11.483, 18.625], ["Cu", 1.788, 9.69, 18.85], ["Cu", 5.363, 9.696, 18.889], ["Cu", 7.141, 7.925, 19.116], ["Cu", 3.586, 7.925, 19.116], ["Cu", 5.363, 6.176, 19.373], ["Cu", 1.788, 6.167, 19.376], ["Cu", -0.003, 4.409, 19.637], ["Cu", 3.579, 4.409, 19.637], ["Cu", 1.788, 2.639, 19.895], ["Cu", 5.363, 2.634, 19.893], ["Cu", -0.002, 0.861, 20.139], ["Cu", 3.577, 0.861, 20.139], ["Cu", 1.788, 11.725, 20.377], ["Cu", 5.363, 11.73, 20.388], ["Cu", 3.57, 9.955, 20.636], ["Cu", 0.005, 9.955, 20.636], ["Cu", 5.363, 8.189, 20.896], ["Cu", 1.788, 8.189, 20.884], ["Cu", 0.0, 6.423, 21.15], ["Cu", 3.576, 6.423, 21.15], ["Cu", 1.788, 4.655, 21.403], ["Cu", 5.363, 4.656, 21.403], ["Cu", 3.576, 2.881, 21.654], ["Cu", 0.0, 2.881, 21.654], ["Cu", 5.363, 1.109, 21.907], ["Cu", 1.788, 1.108, 21.904], ["Cu", 0.002, 11.978, 22.152], ["Cu", 3.574, 11.978, 22.152], ["Cu", 1.788, 10.21, 22.408], ["Cu", 5.363, 10.21, 22.408], ["Cu", 3.574, 8.442, 22.66], ["Cu", 0.001, 8.442, 22.66], ["Cu", 5.363, 6.673, 22.916], ["Cu", 1.788, 6.673, 22.914], ["Cu", 0.0, 4.901, 23.171], ["Cu", 3.575, 4.901, 23.171], ["Cu", 1.788, 3.129, 23.419], ["Cu", 5.363, 3.13, 23.419]], "upper_crystal": {"fills_the_heights_above_A": 23.544, "vectors_A": [[-3.5757, 0.0, 0.0], [0.0, -12.6418, 0.0], [1.7878, -1.7699, 0.2528]], "atoms_A": [["Cu", 1.788, -0.918, 20.384]]}}, "run_times": ["r²SCAN relaxation between two leads, in our DFT code (271 atoms): 26 s on one H200.", "r²SCAN transmission in our DFT code, in which at least one calculation stopped for want of memory (393 atoms): 877 s on 32 vCPUs (Intel Xeon).", "r²SCAN transmission in our DFT code (393 atoms): 6,918 s on 32 vCPUs (AMD EPYC).", "PBEsol transmission in our DFT code (393 atoms): 362 s on one H100.", "LAK transmission in our DFT code (393 atoms): 577 s on one H100."]}